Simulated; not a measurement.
{"formula": "NaNiO2", "space_group": "C2/m", "property": "the elastic constants, and the bulk, shear and Young's moduli, in HSE06+D3", "method": {"name": "small strains in HSE06, starting from the crystal as relaxed in HSE06+D3", "program": "dft", "run_in": "HSE06+D3", "as_run": ["The DFT code strained the relaxed crystal in HSE06+D3. Its stresses aren't corrected for its coarse k-mesh, since we make no such correction for a magnetic insulator."], "by_quantity": ["bulk modulus: HSE06+D3, Hill's mean"], "in_general": "The crystal is relaxed in HSE06, with D3 dispersion if its ground state is in HSE06+D3 or has layers, chains or molecules, and strained slightly along each independent direction, in its magnetic order. Each cell's atoms are relaxed on a coarse k-mesh, and r²SCAN's change of stress on a fine one corrects for that, except in magnetic, correlated or nearly gapless insulators. The moduli are Hill's means at 0 K. The DFT code relaxes the crystal and each strained cell's atoms, and gives the stresses. Our own scripts combine them and fit the constants."}, "notes": ["The DFT code strained the relaxed crystal in HSE06+D3. Its stresses aren't corrected for its coarse k-mesh, since we make no such correction for a magnetic insulator."], "structure": {"cell": {"a": 5.264, "b": 2.785, "c": 5.5, "beta": 110.73}, "sites": [["Na", "2a", 0, 0, 0], ["Ni", "2d", 0, 0.5, 0.5], ["O", "4i", 0.2128, 0, 0.6974]], "relaxed_in": "HSE06+D3", "starting_structure": "a measured one from the Crystallography Open Database"}, "values": {"bulk_modulus_in_HSE06+D3_in_GPa": 142, "shear_modulus_in_HSE06+D3_in_GPa": 93, "Young's_modulus_in_HSE06+D3_in_GPa": 228}, "notes_on_the_results": {"notes": ["Elastic constants in GPa (atoms relaxed under strains of about 1%, x along a and y in the plane of a and b): C₁₁ = 244, C₁₂ = 77.9, C₁₃ = 66.0, C₂₂ = 391, C₂₃ = 77.8, C₃₃ = 238, C₄₄ = 80.9, C₅₅ = 83.8, C₆₆ = 101, C₁₅ = −2.3, C₂₅ = 28.1, C₃₅ = 11.6, C₄₆ = 26.9.", "A polycrystal, by Hill's mean: bulk modulus 142 GPa, shear modulus 92.5 GPa, Young's modulus 228 GPa, Poisson's ratio 0.23."]}, "run_times": {"this_calculation": ["HSE06+D3 relaxation in a fixed cell for the elastic constants, 9 runs (16 atoms, 56 k-points, spin-polarised): from 51 s (5 steps) to 2.1 min (4 steps) on 16 vCPUs, summing to 12 min."]}}